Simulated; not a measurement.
{"formula": "Rb2Na3ReO6", "space_group": "C2/m", "property": "band gap", "method": {"name": "HSE06, without phonons or spin–orbit coupling, but for the values that name the coupling", "program": "dft", "known_error": "In our tests on 25 oxides of early transition metals to which it gave 2 to 4 eV, HSE06 missed the measured gap, mostly an edge of absorption, by 0.4 eV on average, and was usually too wide."}, "notes": ["The change that spin–orbit coupling makes to the gap is from HSE06 made self-consistent with it.", "Coordinates of k are in the reciprocal axes of the conventional cell."], "values": {"band_gap_eV": 3.55, "gap_type": "indirect, but nearly direct", "valence_top_at": "zone-boundary point k = (0.5, 0.5, −0.5)", "conduction_bottom_at": "zone-boundary point k = (0, 1, 0)", "least_direct_gap_eV": 3.57, "least_direct_gap_at": "zone-boundary point k = (0.5, 0.5, −0.5)", "band_gap_with_spin_orbit_eV": 3.51, "gap_type_with_spin_orbit": "direct, or nearly so", "least_direct_gap_with_spin_orbit_eV": 3.51}, "structure": {"cell": {"a": 5.78, "b": 10.392, "c": 6.466, "beta": 115.15}, "sites": [["Rb", "4g", 0, 0.3251, 0], ["Na", "2a", 0, 0, 0], ["Na", "4h", 0, 0.1659, 0.5], ["Re", "2d", 0, 0.5, 0.5], ["O", "4i", 0.3033, 0, 0.6673], ["O", "8j", 0.2179, 0.371, 0.6952]], "relaxed_in": "r²SCAN", "starting_structure": "a calculated one from the Open Quantum Materials Database"}, "ground_state": {"method": "r²SCAN", "program": "dft", "energy_above_hull_meV_per_atom": 43, "band_gap_eV": 2.57, "band_gap_with_spin_orbit_eV": 2.52, "magnetic_order": "none"}, "run_times": {"this_property": ["HSE06 single point (12 atoms, 4×4×4 k-mesh): 7 s on 16 vCPUs (AMD EPYC).", "HSE06 single point with band energies (12 atoms, 3×3×3 k-mesh, bands at 2 k-points): 19 s on 16 vCPUs (Intel Xeon).", "HSE06+SOC single point with band energies (12 atoms, 3×3×3 k-mesh, bands at 2 k-points): 26 s on 16 vCPUs (AMD EPYC).", "Together these used 14 vCPU-minutes."]}}